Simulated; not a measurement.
{"material": "Ti₃Pd₅ on GaP(001)", "family": "metallic compounds on III–V and II–VI semiconductors", "design": {"semiconductor": "GaP", "face": "(001)", "contact": "Ti3Pd5"}, "name": "Ti₃Pd₅ on GaP(001)", "semiconductor": "GaP", "semiconductor_face": "(001)", "contact": "Ti3Pd5", "contact_structure": "relaxed from COD 1522190", "contact_space_group": "P4/mmm", "spin": "none, so any magnetic order is left out", "terminating_element": null, "segregated_element": null, "method": "Periodic cells of alternating semiconductor and contact, each with two interfaces and its own orientation of the contact, which takes the strain. The learned potential PET-MAD chose each cell's endings and arrangement. Our DFT code then relaxed all but the semiconductor's middle in r²SCAN (PAW, 480 eV). A barrier joins r²SCAN's Fermi level to the bulk's HSE06 band edges through the electrostatic potential in that middle, with spin–orbit coupling in the valence edge. It and the interface energy are means of the cell's two interfaces. The interface energy is against the bulk semiconductor and the strained contact, whose strain energy is the learned potential's, at the chemical potentials given, which are in the middle of any range that is left free, and against the pure element for any added atoms. That with no reservoir has each cell at the potentials that favour it least, of those that the two crystals allow. A relaxation has settled once its forces are under 0.12 eV/Å and the next step promises under 0.03 eV, or once they are under 0.35 eV/Å and two steps have gained under 0.03 eV.", "check_against_measurements": {"summary": "This method failed its comparison with measurements on such contacts. Against 47 published barriers of cleanly laid contacts on III–V crystals, nearly all pure metals and two on an antimony-covered face, it was 0.30 eV off (root mean square), and 0.19 eV too low on average. The difference between two contacts on one crystal was 0.22 eV off, which is worse than the 0.17 eV of predicting none, though the difference between two semiconductors under one metal did beat that. These compounds, the ordered alloys and interface energies are unchecked. So these values are this method's, and aren't known to be a real contact's.", "properties": {}}, "notes": ["every interface is clean and at 0 K; the search lets the outer 3 to 4 Å of each crystal mix, which for a reactive metal can take up most or all of the contact, as that may be only 11 Å thick", "the search is short and can miss the lowest arrangement, and the barriers have no image lowering or band bending", "the k-mesh is shifted to leave out the zone's centre, so states at a band's very edge aren't sampled; a negative barrier means that the Fermi level lies in the band, and its size is rough", "VASP supplied the band edges' small steps from the k-mesh to the true extrema, and the spin–orbit shift"], "caution": "Some of these results are doubtful; see the notes after them.", "electron_barrier_eV": 1.06, "hole_barrier_eV": 1.17, "hse06_band_gap_eV": 2.23, "interface_energy_J_per_m2": 0.16, "interface_energy_with_no_reservoir_J_per_m2": 0.79, "values_are": "means over the cells", "cells_without_a_result": 0, "barrier_standard_error_eV": 0.11, "barrier_standard_error_is": "from these cells' scatter", "chemical_potentials_against_the_elements_eV": {"Ga": -0.53, "P": -0.53, "Ti": -0.86, "Pd": -0.51}, "cells": [{"contact_face": "(001)", "contact_strains_percent": [5.2, 5.2], "area_angstrom2": 59.4, "formula": "Ga32P37Pd47Ti31", "electron_barrier_eV": 0.95, "hole_barrier_eV": 1.28, "interface_energy_J_per_m2": 0.22, "rough_electron_barriers_at_the_semiconductors_upper_and_lower_faces_from_the_field_in_its_middle_eV": [1.13, 0.77], "depth_of_the_deepest_atom_whose_bonding_differs_from_the_bulks_angstrom": 4.2, "k_mesh": [4, 4, 1], "largest_force_eV_per_angstrom": 0.117, "relaxation_settled": true, "thickest_mixed_layer_angstrom": 1.9, "contact_atoms": 78, "contact_atoms_over_3.6_angstrom_from_the_semiconductors": 56, "structure_from_the_learned_potential": {"lattice_angstrom": [[7.707, 0.0, 0.0], [0.0, 7.707, 0.0], [3.163, 2.82, 44.172]], "species": ["Pd", "Pd", "Pd", "Pd", "Pd", "Pd", "Pd", "Pd", "Pd", "Pd", "Ti", "Ti", "Ti", "Ti", "Ti", "P", "P", "P", "P", "Pd", "Ti", "Ga", "Ga", "Ga", "Ga", "P", "P", "P", "P", "Ga", "Ga", "Ga", "Ga", "P", "P", "P", "P", "Ga", "Ga", "Ga", "Ga", "P", "P", "P", "P", "Ga", "Ga", "Ga", "Ga", "P", "P", "P", "P", "Ga", "Ga", "Ga", "Ga", "P", "P", "P", "P", "Ga", "Ga", "Ga", "Ga", "P", "P", "P", "P", "Ga", "Ga", "Ga", "Ga", "P", "P", "P", "P", "Ga", "Ga", "Ga", "Ga", "Pd", "P", "P", "P", "P", "P", "Ti", "Ti", "Ti", "Ti", "Ti", "Pd", "Pd", "Pd", "Pd", "Pd", "Pd", "Pd", "Pd", "Pd", "Pd", "Ti", "Ti", "Ti", "Ti", "Ti", "Pd", "Pd", "Pd", "Pd", "Pd", "Pd", "Pd", "Pd", "Pd", "Pd", "Ti", "Ti", "Ti", "Ti", "Ti", "Pd", "Pd", "Pd", "Pd", "Pd", "Ti", "Ti", "Ti", "Ti", "Ti", "Pd", "Pd", "Pd", "Pd", "Pd", "Pd", "Pd", "Pd", "Pd", "Pd", "Ti", "Ti", "Ti", "Ti", "Ti"], "cartesian_positions_angstrom": [[3.069, 2.02, -14.545], [1.753, 4.922, -14.557], [4.841, 6.271, -14.524], [0.1, 0.383, -14.514], [6.175, 3.438, -14.505], [2.535, 7.299, -13.383], [5.35, 1.012, -13.369], [7.188, 5.691, -13.18], [0.796, 2.742, -13.148], [3.922, 4.142, -12.968], [0.114, 0.309, -11.863], [6.255, 3.374, -11.802], [4.7, 6.468, -11.739], [1.637, 5.002, -11.616], [3.223, 1.845, -11.669], [2.395, 7.309, -11.033], [5.581, 1.072, -11.004], [6.946, 5.695, -10.742], [0.918, 2.56, -10.738], [3.962, 4.189, -10.278], [0.199, 4.149, -9.113], [2.363, 5.818, -9.038], [5.292, 5.884, -8.88], [5.021, 1.953, -8.881], [2.386, 1.941, -8.826], [5.844, 3.866, -7.6], [1.941, 7.682, -7.568], [5.698, 0.067, -7.531], [1.958, 3.846, -7.412], [3.925, 3.868, -6.09], [3.818, -0.003, -6.122], [0.014, 3.839, -6.057], [-0.016, 0.004, -6.194], [3.854, 5.781, -4.769], [3.854, 1.927, -4.769], [0.0, 5.781, -4.769], [0.0, 1.927, -4.769], [5.781, 1.927, -3.406], [5.781, 5.781, -3.406], [1.927, 1.927, -3.406], [1.927, 5.781, -3.406], [5.781, 3.854, -2.044], [5.781, 0.0, -2.044], [1.927, 3.854, -2.044], [1.927, 0.0, -2.044], [0.0, 0.0, -0.681], [0.0, 3.854, -0.681], [3.854, 0.0, -0.681], [3.854, 3.854, -0.681], [0.0, 1.927, 0.681], [0.0, 5.781, 0.681], [3.854, 1.927, 0.681], [3.854, 5.781, 0.681], [1.927, 5.781, 2.044], [1.927, 1.927, 2.044], [5.781, 5.781, 2.044], [5.781, 1.927, 2.044], [1.927, 0.0, 3.406], [1.927, 3.854, 3.406], [5.781, 0.0, 3.406], [5.781, 3.854, 3.406], [3.854, 3.854, 4.769], [3.854, 0.0, 4.769], [7.708, 3.854, 4.769], [7.708, 0.0, 4.769], [3.854, 5.77, 6.16], [3.858, 1.934, 6.106], [7.692, 5.771, 6.141], [7.717, 1.935, 6.146], [5.757, 2.068, 7.468], [1.968, 1.886, 7.475], [1.906, 5.683, 7.488], [5.789, 5.832, 7.531], [1.821, 7.624, 8.809], [5.685, 0.132, 8.843], [2.028, 3.766, 8.876], [5.858, 3.93, 9.026], [7.658, 0.53, 10.11], [0.133, 3.199, 10.166], [3.659, 0.013, 10.224], [3.9, 3.697, 10.41], [5.512, 6.076, 10.707], [7.172, 7.005, 12.172], [2.559, 0.9, 12.173], [3.863, 5.451, 12.207], [5.489, 2.428, 12.214], [0.93, 4.038, 12.265], [0.15, 1.681, 12.651], [4.82, 0.154, 13.062], [3.246, 3.161, 13.059], [1.686, 6.285, 13.131], [6.34, 4.682, 13.149], [7.008, 7.096, 14.564], [2.369, 0.859, 14.565], [4.088, 5.582, 14.591], [5.781, 2.378, 14.575], [0.941, 3.708, 14.623], [3.404, 3.164, 15.851], [1.638, 6.154, 15.83], [6.394, 4.743, 15.883], [4.706, 0.211, 15.893], [0.188, 1.512, 16.049], [4.04, 5.487, 17.217], [0.961, 3.891, 17.245], [5.597, 2.393, 17.268], [2.493, 0.845, 17.241], [7.092, 6.986, 17.248], [6.332, 4.662, 18.571], [3.248, 3.174, 18.552], [0.174, 1.588, 18.686], [4.833, 0.069, 18.581], [1.738, 6.254, 18.536], [4.068, 5.463, 20.034], [0.909, 3.946, 20.049], [5.561, 2.379, 20.081], [2.539, 0.864, 20.05], [7.11, 6.955, 20.062], [6.332, 4.679, 21.264], [3.197, 3.159, 21.203], [0.186, 1.615, 21.273], [4.854, 0.05, 21.248], [1.761, 6.254, 21.165], [3.867, 5.41, 22.76], [1.052, 4.17, 22.768], [5.232, 2.468, 22.772], [2.58, 0.631, 22.771], [7.416, 6.958, 22.77], [6.331, 4.687, 24.265], [3.202, 3.148, 24.322], [0.198, 1.605, 24.279], [4.851, 0.048, 24.279], [1.758, 6.245, 24.356], [4.052, 5.457, 25.482], [0.887, 3.915, 25.486], [5.617, 2.364, 25.462], [2.518, 0.86, 25.492], [7.123, 6.998, 25.479], [6.313, 4.697, 26.948], [3.268, 3.17, 26.96], [0.21, 1.588, 26.957], [4.817, 0.054, 26.934], [1.736, 6.237, 26.974], [3.999, 5.478, 28.305], [0.922, 3.898, 28.25], [5.603, 2.378, 28.229], [2.554, 0.836, 28.308], [7.119, 6.982, 28.295]]}, "structure_relaxed_in_r2scan": {"lattice_angstrom": [[7.707, 0.0, 0.0], [0.0, 7.707, 0.0], [3.179, 2.859, 44.151]], "species": ["Pd", "Pd", "Pd", "Pd", "Pd", "Pd", "Pd", "Pd", "Pd", "Pd", "Ti", "Ti", "Ti", "Ti", "Ti", "P", "P", "P", "P", "Pd", "Ti", "Ga", "Ga", "Ga", "Ga", "P", "P", "P", "P", "Ga", "Ga", "Ga", "Ga", "P", "P", "P", "P", "Ga", "Ga", "Ga", "Ga", "P", "P", "P", "P", "Ga", "Ga", "Ga", "Ga", "P", "P", "P", "P", "Ga", "Ga", "Ga", "Ga", "P", "P", "P", "P", "Ga", "Ga", "Ga", "Ga", "P", "P", "P", "P", "Ga", "Ga", "Ga", "Ga", "P", "P", "P", "P", "Ga", "Ga", "Ga", "Ga", "Pd", "P", "P", "P", "P", "P", "Ti", "Ti", "Ti", "Ti", "Ti", "Pd", "Pd", "Pd", "Pd", "Pd", "Pd", "Pd", "Pd", "Pd", "Pd", "Ti", "Ti", "Ti", "Ti", "Ti", "Pd", "Pd", "Pd", "Pd", "Pd", "Pd", "Pd", "Pd", "Pd", "Pd", "Ti", "Ti", "Ti", "Ti", "Ti", "Pd", "Pd", "Pd", "Pd", "Pd", "Ti", "Ti", "Ti", "Ti", "Ti", "Pd", "Pd", "Pd", "Pd", "Pd", "Pd", "Pd", "Pd", "Pd", "Pd", "Ti", "Ti", "Ti", "Ti", "Ti"], "cartesian_positions_angstrom": [[3.044, 2.003, -14.536], [1.724, 4.9, -14.55], [4.908, 6.233, -14.517], [0.111, 0.328, -14.484], [6.219, 3.395, -14.491], [2.629, 7.248, -13.386], [5.318, 1.022, -13.372], [7.181, 5.654, -13.142], [0.812, 2.676, -13.123], [3.934, 4.142, -12.948], [0.108, 0.284, -11.805], [6.248, 3.31, -11.796], [4.681, 6.461, -11.724], [1.651, 5.039, -11.652], [3.242, 1.794, -11.697], [2.36, 7.32, -11.062], [5.594, 1.032, -11.03], [6.958, 5.673, -10.756], [0.912, 2.59, -10.765], [3.947, 4.133, -10.24], [0.22, 4.153, -9.137], [2.418, 5.802, -9.077], [5.304, 5.856, -8.902], [5.003, 1.969, -8.94], [2.396, 1.942, -8.862], [5.839, 3.854, -7.605], [1.954, 7.662, -7.596], [5.696, 0.069, -7.554], [1.963, 3.819, -7.409], [3.928, 3.87, -6.103], [3.822, -0.003, -6.139], [0.018, 3.84, -6.074], [-0.012, 0.001, -6.224], [3.854, 5.781, -4.769], [3.854, 1.927, -4.769], [0.0, 5.781, -4.769], [0.0, 1.927, -4.769], [5.781, 1.927, -3.406], [5.781, 5.781, -3.406], [1.927, 1.927, -3.406], [1.927, 5.781, -3.406], [5.781, 3.854, -2.044], [5.781, 0.0, -2.044], [1.927, 3.854, -2.044], [1.927, 0.0, -2.044], [0.0, 0.0, -0.681], [0.0, 3.854, -0.681], [3.854, 0.0, -0.681], [3.854, 3.854, -0.681], [0.0, 1.927, 0.681], [0.0, 5.781, 0.681], [3.854, 1.927, 0.681], [3.854, 5.781, 0.681], [1.927, 5.781, 2.044], [1.927, 1.927, 2.044], [5.781, 5.781, 2.044], [5.781, 1.927, 2.044], [1.927, 0.0, 3.406], [1.927, 3.854, 3.406], [5.781, 0.0, 3.406], [5.781, 3.854, 3.406], [3.854, 3.854, 4.769], [3.854, 0.0, 4.769], [7.708, 3.854, 4.769], [7.708, 0.0, 4.769], [3.849, 5.77, 6.159], [3.861, 1.932, 6.104], [7.67, 5.774, 6.128], [7.701, 1.932, 6.15], [5.744, 2.063, 7.507], [1.959, 1.893, 7.466], [1.88, 5.694, 7.48], [5.778, 5.815, 7.559], [1.798, 7.634, 8.803], [5.692, 0.117, 8.87], [1.986, 3.781, 8.847], [5.827, 3.912, 9.039], [7.66, 0.586, 10.155], [0.118, 3.219, 10.209], [3.616, -0.034, 10.239], [3.836, 3.661, 10.398], [5.554, 6.237, 10.81], [7.31, 7.02, 12.233], [2.653, 0.891, 12.221], [3.951, 5.454, 12.264], [5.601, 2.428, 12.269], [0.962, 4.019, 12.291], [0.242, 1.656, 12.788], [4.909, 0.212, 13.164], [3.326, 3.173, 12.975], [1.779, 6.253, 13.168], [6.386, 4.656, 13.185], [7.066, 7.097, 14.605], [2.42, 0.843, 14.601], [4.158, 5.611, 14.626], [5.844, 2.397, 14.612], [1.057, 3.727, 14.652], [3.521, 3.194, 15.899], [1.715, 6.126, 15.881], [6.462, 4.761, 15.922], [4.729, 0.232, 15.926], [0.25, 1.539, 16.077], [4.098, 5.482, 17.235], [1.015, 3.914, 17.258], [5.653, 2.393, 17.285], [2.529, 0.867, 17.261], [7.166, 7.005, 17.268], [6.406, 4.664, 18.623], [3.258, 3.172, 18.597], [0.215, 1.594, 18.729], [4.883, 0.055, 18.62], [1.796, 6.289, 18.59], [4.106, 5.432, 20.076], [0.99, 3.94, 20.092], [5.59, 2.405, 20.105], [2.576, 0.883, 20.086], [7.139, 6.968, 20.1], [6.387, 4.687, 21.266], [3.292, 3.166, 21.255], [0.223, 1.643, 21.258], [4.857, 0.028, 21.222], [1.775, 6.266, 21.202], [3.876, 5.566, 22.776], [1.04, 4.146, 22.774], [5.471, 2.126, 22.774], [2.558, 0.712, 22.783], [7.386, 7.076, 22.786], [6.392, 4.704, 24.301], [3.294, 3.15, 24.285], [0.213, 1.626, 24.317], [4.836, 0.028, 24.336], [1.765, 6.257, 24.355], [4.094, 5.42, 25.476], [0.996, 3.901, 25.456], [5.614, 2.402, 25.441], [2.518, 0.881, 25.485], [7.131, 7.01, 25.48], [6.417, 4.663, 26.92], [3.298, 3.151, 26.953], [0.187, 1.635, 26.936], [4.831, 0.069, 26.91], [1.757, 6.237, 26.948], [4.03, 5.48, 28.298], [0.993, 3.899, 28.246], [5.599, 2.393, 28.239], [2.58, 0.833, 28.302], [7.142, 6.997, 28.317]]}}, {"contact_face": "(001)", "contact_strains_percent": [-7.0, -7.0], "area_angstrom2": 74.3, "formula": "Ga40P47Pd80Ti50", "electron_barrier_eV": 1.17, "hole_barrier_eV": 1.07, "interface_energy_J_per_m2": 0.11, "rough_electron_barriers_at_the_semiconductors_upper_and_lower_faces_from_the_field_in_its_middle_eV": [1.24, 1.09], "depth_of_the_deepest_atom_whose_bonding_differs_from_the_bulks_angstrom": 4.0, "k_mesh": [4, 4, 1], "largest_force_eV_per_angstrom": 0.062, "relaxation_settled": true, "thickest_mixed_layer_angstrom": 2.7, "contact_atoms": 130, "contact_atoms_over_3.6_angstrom_from_the_semiconductors": 93, "structure_from_the_learned_potential": {"lattice_angstrom": [[3.854, 7.707, 0.0], [-7.707, 3.854, 0.0], [-0.404, 4.026, 49.666]], "species": ["Pd", "Pd", "Pd", "Pd", "Pd", "Pd", "Pd", "Pd", "Ti", "Ti", "Ti", "Ti", "Ti", "Ti", "Ti", "Ti", "P", "P", "P", "P", "Pd", "Pd", "Pd", "Pd", "P", "Pd", "Pd", "Pd", "Ti", "Pd", "Ti", "Ga", "Ga", "Ga", "Ga", "Ga", "P", "P", "P", "P", "P", "Ga", "Ga", "Ga", "Ga", "Ga", "P", "P", "P", "P", "P", "Ga", "Ga", "Ga", "Ga", "Ga", "P", "P", "P", "P", "P", "Ga", "Ga", "Ga", "Ga", "Ga", "P", "P", "P", "P", "P", "Ga", "Ga", "Ga", "Ga", "Ga", "P", "P", "P", "P", "P", "Ga", "Ga", "Ga", "Ga", "Ga", "P", "P", "P", "P", "P", "Ga", "Ga", "Ga", "Ga", "Ga", "P", "P", "P", "P", "P", "Ga", "Ga", "Ga", "Ga", "Ga", "P", "P", "P", "P", "P", "P", "P", "Ti", "Ti", "Ti", "Ti", "Ti", "Ti", "Ti", "Ti", "Pd", "Pd", "Pd", "Pd", "Pd", "Pd", "Pd", "Pd", "Pd", "Pd", "Pd", "Pd", "Pd", "Pd", "Pd", "Pd", "Ti", "Ti", "Ti", "Ti", "Ti", "Ti", "Ti", "Ti", "Pd", "Pd", "Pd", "Pd", "Pd", "Pd", "Pd", "Pd", "Pd", "Pd", "Pd", "Pd", "Pd", "Pd", "Pd", "Pd", "Ti", "Ti", "Ti", "Ti", "Ti", "Ti", "Ti", "Ti", "Pd", "Pd", "Pd", "Pd", "Pd", "Pd", "Pd", "Pd", "Ti", "Ti", "Ti", "Ti", "Ti", "Ti", "Ti", "Ti", "Pd", "Pd", "Pd", "Pd", "Pd", "Pd", "Pd", "Pd", "Pd", "Pd", "Pd", "Pd", "Pd", "Pd", "Pd", "Pd", "Ti", "Ti", "Ti", "Ti", "Ti", "Ti", "Ti", "Ti", "Pd", "Pd", "Pd", "Pd", "Pd", "Pd", "Pd", "Pd"], "cartesian_positions_angstrom": [[-6.038, 3.735, -14.905], [-2.357, 1.415, -15.0], [-3.364, 4.651, -14.901], [0.761, 2.614, -14.976], [-1.272, 8.223, -14.94], [2.304, 6.44, -14.874], [-4.299, 7.317, -15.018], [-0.323, 5.579, -14.786], [-3.363, 9.299, -13.868], [-1.308, 3.465, -13.795], [-4.152, 2.493, -13.548], [-0.364, 0.646, -13.504], [-2.29, 6.408, -13.3], [0.681, 7.407, -12.951], [-5.213, 5.625, -13.056], [1.47, 4.663, -13.009], [-3.061, 4.277, -12.327], [-2.342, 10.966, -12.417], [-4.045, 7.744, -12.005], [0.233, 2.714, -12.076], [-1.496, 8.436, -11.913], [-1.868, 1.563, -11.488], [-4.519, 10.318, -11.394], [-1.053, 4.605, -11.01], [0.842, 6.023, -10.858], [-4.13, 2.841, -10.609], [-3.799, 5.704, -10.579], [-6.628, 4.811, -10.716], [1.758, 3.722, -10.397], [-3.272, 8.273, -9.675], [-0.243, 7.906, -9.714], [-2.16, 2.125, -9.047], [-2.29, 10.426, -9.251], [-2.072, 5.61, -8.863], [2.518, 5.941, -8.872], [-5.42, 5.659, -8.68], [-1.845, 7.67, -7.671], [1.887, 7.806, -7.613], [1.898, 3.929, -7.601], [-1.915, 3.795, -7.428], [-5.775, 3.884, -7.274], [0.008, 7.706, -6.137], [-3.805, 3.832, -6.049], [-3.835, 7.709, -6.206], [-0.068, 0.033, -6.094], [0.03, 3.85, -6.128], [-3.854, 1.927, -4.769], [-3.854, 5.781, -4.769], [-3.854, 9.634, -4.769], [0.0, 1.927, -4.769], [0.0, 5.781, -4.769], [1.927, 5.781, -3.406], [-1.927, 1.927, -3.406], [-1.927, 5.781, -3.406], [-1.927, 9.634, -3.406], [-5.781, 5.781, -3.406], [1.927, 7.708, -2.044], [-1.927, 3.854, -2.044], [-1.927, 7.708, -2.044], [-5.781, 3.854, -2.044], [1.927, 3.854, -2.044], [-3.854, 7.708, -0.681], [0.0, 0.0, -0.681], [0.0, 3.854, -0.681], [0.0, 7.708, -0.681], [-3.854, 3.854, -0.681], [-3.854, 9.634, 0.681], [0.0, 1.927, 0.681], [0.0, 5.781, 0.681], [0.0, 9.634, 0.681], [-3.854, 5.781, 0.681], [-1.927, 5.781, 2.044], [-1.927, 9.634, 2.044], [-5.781, 5.781, 2.044], [1.927, 5.781, 2.044], [-1.927, 1.927, 2.044], [-1.927, 7.708, 3.406], [-5.781, 3.854, 3.406], [1.927, 3.854, 3.406], [1.927, 7.708, 3.406], [-1.927, 3.854, 3.406], [0.0, 3.854, 4.769], [0.0, 7.708, 4.769], [-3.854, 3.854, 4.769], [-3.854, 7.708, 4.769], [-3.854, 11.561, 4.769], [0.018, 5.763, 6.148], [-0.029, 9.645, 6.119], [-3.828, 5.773, 6.133], [-3.884, 9.64, 6.147], [0.016, 1.931, 6.126], [-1.943, 1.964, 7.436], [-1.959, 9.672, 7.488], [-5.748, 5.793, 7.484], [-1.899, 5.718, 7.507], [1.92, 5.757, 7.561], [-1.941, 7.7, 8.787], [1.91, 7.772, 8.812], [-5.803, 3.884, 8.884], [-5.798, 7.662, 8.937], [-1.888, 3.802, 8.913], [-0.05, 0.61, 10.109], [-0.046, 7.928, 10.108], [-3.797, 7.447, 10.178], [-3.861, 3.791, 10.224], [0.005, 3.09, 10.258], [-3.273, 5.588, 11.728], [-0.742, 9.683, 11.753], [0.179, 6.565, 11.963], [-3.638, 8.41, 12.31], [3.373, 7.634, 12.333], [1.175, 3.432, 12.494], [-1.613, 2.65, 12.528], [-0.818, 4.72, 13.116], [2.11, 5.618, 13.209], [1.105, 8.473, 13.243], [-3.639, 3.677, 13.218], [-1.693, 7.484, 13.354], [-2.58, 10.284, 13.425], [-4.578, 6.557, 13.669], [0.214, 1.702, 13.898], [-5.406, 4.444, 14.902], [0.205, 6.549, 14.929], [-0.716, 9.371, 15.049], [-2.574, 5.551, 14.934], [1.132, 3.873, 15.084], [2.974, 7.358, 14.98], [-1.826, 2.75, 15.121], [-3.645, 8.535, 15.127], [0.27, 1.653, 16.698], [-4.62, 6.441, 16.73], [-1.692, 7.422, 16.833], [1.19, 8.377, 16.853], [-2.695, 10.536, 16.853], [-0.799, 4.751, 16.89], [-3.705, 3.773, 16.909], [2.069, 5.704, 16.928], [-2.725, 5.61, 18.491], [-1.697, 2.687, 18.095], [1.171, 3.63, 18.132], [-5.59, 4.661, 18.508], [-0.771, 9.435, 18.177], [0.182, 6.562, 18.534], [3.12, 7.552, 18.462], [-3.661, 8.459, 18.109], [-1.792, 7.638, 19.827], [-0.736, 4.505, 19.782], [2.176, 5.492, 19.776], [-4.659, 6.698, 19.829], [-3.597, 3.537, 19.774], [1.148, 8.603, 19.796], [0.158, 1.864, 19.83], [-2.667, 10.29, 19.783], [-2.697, 5.566, 21.513], [-1.747, 2.725, 21.767], [1.156, 3.714, 21.76], [-5.558, 4.61, 21.505], [-0.761, 9.472, 21.752], [0.205, 6.559, 21.511], [3.088, 7.517, 21.522], [-3.676, 8.522, 21.773], [-1.708, 7.43, 23.09], [-0.802, 4.738, 23.143], [2.086, 5.712, 23.161], [-4.59, 6.466, 23.103], [-3.686, 3.756, 23.176], [1.186, 8.405, 23.131], [0.239, 1.661, 23.086], [-2.72, 10.518, 23.141], [-2.711, 5.642, 25.038], [-1.68, 2.706, 24.692], [1.168, 3.666, 24.689], [-5.603, 4.69, 25.041], [-0.807, 9.419, 24.691], [0.157, 6.59, 25.038], [3.108, 7.582, 25.031], [-3.66, 8.477, 24.69], [-1.773, 7.635, 26.634], [-0.742, 4.566, 26.588], [2.149, 5.539, 26.556], [-4.659, 6.683, 26.616], [-3.639, 3.586, 26.552], [1.119, 8.605, 26.587], [0.164, 1.869, 26.637], [-2.67, 10.345, 26.583], [-2.712, 5.589, 27.96], [-1.761, 2.748, 28.194], [1.166, 3.735, 28.21], [-5.576, 4.64, 27.97], [-0.781, 9.489, 28.213], [0.21, 6.581, 27.972], [3.07, 7.538, 27.96], [-3.678, 8.539, 28.212], [-1.712, 7.413, 29.889], [-0.811, 4.764, 29.929], [2.09, 5.763, 29.954], [-4.588, 6.477, 29.916], [-3.698, 3.808, 29.947], [1.204, 8.425, 29.927], [0.211, 1.68, 29.892], [-2.765, 10.576, 29.938], [-2.697, 5.632, 31.577], [-1.713, 2.745, 31.282], [1.151, 3.685, 31.25], [-5.623, 4.692, 31.553], [-0.806, 9.446, 31.2], [0.164, 6.597, 31.556], [3.087, 7.598, 31.6], [-3.644, 8.487, 31.254], [-1.771, 7.61, 33.012], [-0.727, 4.6, 32.94], [2.158, 5.519, 32.769], [-4.644, 6.659, 32.943], [-3.693, 3.582, 32.789], [1.08, 8.626, 32.862], [0.186, 1.902, 33.008], [-2.654, 10.34, 32.865]]}, "structure_relaxed_in_r2scan": {"lattice_angstrom": [[3.854, 7.707, 0.0], [-7.707, 3.854, 0.0], [-0.422, 4.024, 49.603]], "species": ["Pd", "Pd", "Pd", "Pd", "Pd", "Pd", "Pd", "Pd", "Ti", "Ti", "Ti", "Ti", "Ti", "Ti", "Ti", "Ti", "P", "P", "P", "P", "Pd", "Pd", "Pd", "Pd", "P", "Pd", "Pd", "Pd", "Ti", "Pd", "Ti", "Ga", "Ga", "Ga", "Ga", "Ga", "P", "P", "P", "P", "P", "Ga", "Ga", "Ga", "Ga", "Ga", "P", "P", "P", "P", "P", "Ga", "Ga", "Ga", "Ga", "Ga", "P", "P", "P", "P", "P", "Ga", "Ga", "Ga", "Ga", "Ga", "P", "P", "P", "P", "P", "Ga", "Ga", "Ga", "Ga", "Ga", "P", "P", "P", "P", "P", "Ga", "Ga", "Ga", "Ga", "Ga", "P", "P", "P", "P", "P", "Ga", "Ga", "Ga", "Ga", "Ga", "P", "P", "P", "P", "P", "Ga", "Ga", "Ga", "Ga", "Ga", "P", "P", "P", "P", "P", "P", "P", "Ti", "Ti", "Ti", "Ti", "Ti", "Ti", "Ti", "Ti", "Pd", "Pd", "Pd", "Pd", "Pd", "Pd", "Pd", "Pd", "Pd", "Pd", "Pd", "Pd", "Pd", "Pd", "Pd", "Pd", "Ti", "Ti", "Ti", "Ti", "Ti", "Ti", "Ti", "Ti", "Pd", "Pd", "Pd", "Pd", "Pd", "Pd", "Pd", "Pd", "Pd", "Pd", "Pd", "Pd", "Pd", "Pd", "Pd", "Pd", "Ti", "Ti", "Ti", "Ti", "Ti", "Ti", "Ti", "Ti", "Pd", "Pd", "Pd", "Pd", "Pd", "Pd", "Pd", "Pd", "Ti", "Ti", "Ti", "Ti", "Ti", "Ti", "Ti", "Ti", "Pd", "Pd", "Pd", "Pd", "Pd", "Pd", "Pd", "Pd", "Pd", "Pd", "Pd", "Pd", "Pd", "Pd", "Pd", "Pd", "Ti", "Ti", "Ti", "Ti", "Ti", "Ti", "Ti", "Ti", "Pd", "Pd", "Pd", "Pd", "Pd", "Pd", "Pd", "Pd"], "cartesian_positions_angstrom": [[-6.024, 3.69, -14.9], [-2.286, 1.466, -14.972], [-3.357, 4.619, -14.911], [0.77, 2.551, -14.943], [-1.222, 8.259, -14.9], [2.34, 6.485, -14.848], [-4.319, 7.275, -14.954], [-0.302, 5.612, -14.76], [-3.36, 9.285, -13.86], [-1.255, 3.512, -13.774], [-4.106, 2.504, -13.553], [-0.305, 0.668, -13.455], [-2.309, 6.429, -13.351], [0.7, 7.384, -12.985], [-5.207, 5.579, -12.999], [1.502, 4.638, -13.019], [-3.016, 4.305, -12.326], [-2.291, 10.942, -12.408], [-4.044, 7.766, -11.992], [0.216, 2.736, -11.968], [-1.453, 8.4, -11.924], [-1.9, 1.546, -11.494], [-4.488, 10.395, -11.382], [-1.016, 4.746, -11.035], [0.95, 6.0, -10.95], [-4.143, 2.903, -10.67], [-3.781, 5.745, -10.568], [-6.573, 4.8, -10.684], [1.756, 3.739, -10.367], [-3.263, 8.28, -9.681], [-0.188, 7.804, -9.808], [-2.277, 2.118, -9.07], [-2.233, 10.387, -9.225], [-2.002, 5.633, -8.862], [2.515, 5.92, -8.88], [-5.362, 5.638, -8.654], [-1.889, 7.688, -7.682], [1.877, 7.79, -7.62], [1.899, 3.907, -7.587], [-1.916, 3.786, -7.451], [-5.772, 3.858, -7.253], [-0.009, 7.705, -6.174], [-3.789, 3.83, -6.051], [-3.831, 7.705, -6.209], [-0.075, 0.037, -6.101], [0.018, 3.846, -6.138], [-3.854, 1.927, -4.769], [-3.854, 5.781, -4.769], [-3.854, 9.634, -4.769], [0.0, 1.927, -4.769], [0.0, 5.781, -4.769], [1.927, 5.781, -3.406], [-1.927, 1.927, -3.406], [-1.927, 5.781, -3.406], [-1.927, 9.634, -3.406], [-5.781, 5.781, -3.406], [1.927, 7.708, -2.044], [-1.927, 3.854, -2.044], [-1.927, 7.708, -2.044], [-5.781, 3.854, -2.044], [1.927, 3.854, -2.044], [-3.854, 7.708, -0.681], [0.0, 0.0, -0.681], [0.0, 3.854, -0.681], [0.0, 7.708, -0.681], [-3.854, 3.854, -0.681], [-3.854, 9.634, 0.681], [0.0, 1.927, 0.681], [0.0, 5.781, 0.681], [0.0, 9.634, 0.681], [-3.854, 5.781, 0.681], [-1.927, 5.781, 2.044], [-1.927, 9.634, 2.044], [-5.781, 5.781, 2.044], [1.927, 5.781, 2.044], [-1.927, 1.927, 2.044], [-1.927, 7.708, 3.406], [-5.781, 3.854, 3.406], [1.927, 3.854, 3.406], [1.927, 7.708, 3.406], [-1.927, 3.854, 3.406], [0.0, 3.854, 4.769], [0.0, 7.708, 4.769], [-3.854, 3.854, 4.769], [-3.854, 7.708, 4.769], [-3.854, 11.561, 4.769], [0.016, 5.766, 6.143], [-0.032, 9.647, 6.116], [-3.832, 5.775, 6.128], [-3.88, 9.643, 6.146], [0.016, 1.933, 6.13], [-1.948, 1.968, 7.44], [-1.957, 9.687, 7.495], [-5.747, 5.798, 7.496], [-1.906, 5.724, 7.496], [1.919, 5.768, 7.557], [-1.934, 7.705, 8.776], [1.906, 7.777, 8.818], [-5.807, 3.89, 8.912], [-5.796, 7.68, 8.935], [-1.902, 3.817, 8.91], [-0.064, 0.647, 10.116], [-0.05, 7.937, 10.111], [-3.791, 7.491, 10.163], [-3.857, 3.828, 10.251], [-0.008, 3.138, 10.264], [-3.284, 5.639, 11.753], [-0.762, 9.699, 11.744], [0.178, 6.573, 11.969], [-3.626, 8.408, 12.321], [3.4, 7.627, 12.346], [1.174, 3.369, 12.509], [-1.608, 2.617, 12.463], [-0.804, 4.709, 13.081], [2.1, 5.591, 13.227], [1.107, 8.444, 13.26], [-3.623, 3.689, 13.19], [-1.689, 7.467, 13.402], [-2.578, 10.294, 13.48], [-4.574, 6.542, 13.743], [0.216, 1.671, 13.985], [-5.355, 4.424, 14.919], [0.2, 6.535, 14.945], [-0.691, 9.359, 15.029], [-2.553, 5.525, 14.953], [1.127, 3.861, 15.089], [2.968, 7.326, 15.003], [-1.844, 2.76, 15.072], [-3.647, 8.526, 15.151], [0.254, 1.661, 16.744], [-4.628, 6.44, 16.775], [-1.683, 7.435, 16.854], [1.204, 8.419, 16.868], [-2.663, 10.511, 16.861], [-0.793, 4.696, 16.904], [-3.694, 3.725, 16.942], [2.066, 5.671, 16.949], [-2.707, 5.592, 18.48], [-1.698, 2.69, 18.177], [1.17, 3.636, 18.192], [-5.582, 4.638, 18.525], [-0.759, 9.425, 18.235], [0.194, 6.546, 18.518], [3.118, 7.529, 18.438], [-3.653, 8.458, 18.129], [-1.775, 7.6, 19.835], [-0.739, 4.537, 19.842], [2.175, 5.507, 19.811], [-4.638, 6.675, 19.808], [-3.6, 3.555, 19.817], [1.156, 8.565, 19.818], [0.152, 1.844, 19.812], [-2.674, 10.29, 19.794], [-2.709, 5.58, 21.587], [-1.733, 2.699, 21.798], [1.172, 3.667, 21.788], [-5.58, 4.624, 21.559], [-0.765, 9.465, 21.778], [0.21, 6.559, 21.58], [3.11, 7.521, 21.586], [-3.662, 8.501, 21.799], [-1.7, 7.45, 23.096], [-0.79, 4.708, 23.113], [2.102, 5.677, 23.126], [-4.595, 6.486, 23.113], [-3.682, 3.739, 23.135], [1.188, 8.414, 23.12], [0.224, 1.671, 23.118], [-2.711, 10.49, 23.128], [-2.693, 5.618, 25.032], [-1.721, 2.715, 24.694], [1.16, 3.669, 24.68], [-5.589, 4.665, 25.037], [-0.771, 9.441, 24.687], [0.184, 6.577, 25.033], [3.086, 7.554, 25.038], [-3.646, 8.477, 24.674], [-1.756, 7.614, 26.598], [-0.741, 4.584, 26.592], [2.147, 5.544, 26.582], [-4.645, 6.654, 26.603], [-3.642, 3.617, 26.59], [1.129, 8.576, 26.598], [0.17, 1.836, 26.605], [-2.675, 10.363, 26.584], [-2.698, 5.617, 27.921], [-1.744, 2.737, 28.123], [1.164, 3.7, 28.138], [-5.59, 4.656, 27.931], [-0.783, 9.478, 28.141], [0.206, 6.575, 27.93], [3.081, 7.533, 27.922], [-3.657, 8.519, 28.132], [-1.709, 7.44, 29.891], [-0.797, 4.746, 29.893], [2.099, 5.725, 29.909], [-4.577, 6.503, 29.901], [-3.685, 3.798, 29.883], [1.194, 8.426, 29.88], [0.201, 1.678, 29.889], [-2.76, 10.536, 29.905], [-2.685, 5.627, 31.523], [-1.726, 2.74, 31.24], [1.155, 3.681, 31.238], [-5.606, 4.685, 31.47], [-0.79, 9.472, 31.181], [0.172, 6.602, 31.496], [3.074, 7.584, 31.541], [-3.638, 8.503, 31.278], [-1.742, 7.629, 32.952], [-0.721, 4.596, 32.866], [2.138, 5.539, 32.723], [-4.633, 6.626, 32.878], [-3.685, 3.607, 32.746], [1.084, 8.621, 32.852], [0.179, 1.839, 32.945], [-2.66, 10.402, 32.842]]}}], "notes_on_the_results": {"notes": ["in cells 1 and 2 the two interfaces together are rich in the semiconductor's anions, as the search could choose among a face's endings and add atoms; a real contact with fewer to draw on could have another barrier", "in all of its cells the two crystals have mixed, so the interface isn't abrupt: the barrier there is that of the mixed layer found, and not of the contact's own crystal and face, and the interface energy includes the heat of that reaction, as far as this thin cell and short search let it go", "the search could add or remove atoms at the chemical potentials given, as if from a reservoir, and the interface energy includes what that gained; had the two crystals been their only source, with pure elements left over, the same cells would give 0.79 J/m², or less if those elements reacted in turn"]}, "run_times": ["structure search with the learned potential PET-MAD, 2 runs (147 to 217 atoms): 912 to 1,156 s each on 16 vCPUs (AMD EPYC, Intel Xeon).", "r²SCAN relaxation in our DFT code (147 atoms): 342 s on 16 vCPUs (AMD EPYC).", "r²SCAN single point in our DFT code (147 atoms): 1,422 s on 16 vCPUs (AMD EPYC).", "r²SCAN relaxation in our DFT code (217 atoms): 341 s on 60 vCPUs (AMD EPYC).", "r²SCAN single point in our DFT code (217 atoms): 402 s on 60 vCPUs (Intel Xeon)."]}